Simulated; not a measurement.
{"formula": "BaSi2", "space_group": "Pnma", "property": "surface energy and band edges", "of": {"face": "(0 1 0)", "termination": "Si, with Ba2Si2 at 1.20 Å beneath it as cut"}, "method": {"name": "r²SCAN on a slab, with HSE06 for the band edges that are marked so", "program": "dft", "known_error": "In our tests on ten faces, ionisation energies were on average 0.4 eV off in HSE06 and 0.8 in r²SCAN, and up to 1.1 and 1.7 too low (MgO), and seven faces' affinities 0.3 and 0.4 eV off on average, and up to 0.9 and 1.2; the surface energy is untested."}, "notes": ["The cut breaks 19.1 Ba–Si (3.45 to 3.64 Å) bonds per nm², for the two new faces together.", "The slab is bare and stoichiometric. A learned potential (PET-OMat) chose its cut and starting positions, from which r²SCAN relaxed it, with its middle held. A reconstruction may have been missed."], "structure": {"cell": {"a": 9.019, "b": 6.762, "c": 11.605}, "sites": [["Ba", "4c", 0.0142, 0.25, 0.1923], ["Ba", "4c", 0.3418, 0.25, 0.9047], ["Si", "4c", 0.1981, 0.25, 0.4667], ["Si", "4c", 0.4142, 0.25, 0.5897], ["Si", "8d", 0.1948, 0.0733, 0.6445]], "relaxed_in": "r²SCAN", "starting_structure": "a calculated one from the Materials Project", "slab": {"atoms": 72, "thickness_A": 20.3, "surface_cell": {"a": 9.02, "b": 11.6, "gamma": 90.0}}}, "values": {"surface_energy_J_per_m2": 0.54, "ionisation_energy_eV": 3.96, "electron_affinity_eV": 2.93, "ionisation_energy_hse06_eV": 4.1, "electron_affinity_hse06_eV": 2.82, "gap_at_face_eV": 1.03, "tensile_surface_stress_averaged_over_directions_N_per_m": 0.1, "outer_atoms_move_out_from_slab_middle_A": {"Si": -0.01}}, "measured": ["The measured electron affinity is 3.2 eV (quoted by Du et al., Journal of Applied Physics, 2014).", "A measured value depends on the face, and on how clean and flat the surface was."], "ground_state": {"method": "r²SCAN", "program": "dft", "energy_above_hull_meV_per_atom": 0, "magnetic_order": "none"}, "notes_on_the_results": {"notes": ["The remaining notes are on the crystal's structure and ground state.", "At its size, the gap in r²SCAN is typically 20 to 40% too narrow, by our tests, and can be under half the real one."]}, "run_times": {"this_property": ["The learned potential PET-OMat, first guess at the structure, which DFT may not use (24 atoms): 15 s on 4 vCPUs (AMD EPYC).", "The learned potential PET-OMat, screening and relaxations of candidate slabs, 4 runs (at most 128 atoms): from 34 s (1 face) to 6.1 min (13 faces) on 16 vCPUs, summing to 9.3 min.", "r²SCAN relaxation in a fixed cell, 8 runs (cell with vacuum): from 17 s (24 atoms, 6 k-points, 5 steps) to 41 s (72 atoms, 6 k-points, 4 steps) on 16 vCPUs (AMD EPYC), summing to 3.7 min.", "r²SCAN single point, 5 runs (24 atoms): from 14 s (4 k-points, cell with vacuum) to 28 s (9 k-points, cell with vacuum) on 4 vCPUs (AMD EPYC), summing to 96 s.", "r²SCAN single point, 10 runs (cell with vacuum): from 12 s (48 atoms, 4 k-points) to 25 s (72 atoms, 6 k-points) on 16 vCPUs (AMD EPYC), summing to 3.0 min.", "r²SCAN single point with band energies, 4 runs (cell with vacuum): from 47 s (72 atoms, 6 k-points, bands at 14 k-points) to 55 s (72 atoms, 6 k-points, bands at 12 k-points) on 16 vCPUs (AMD EPYC), summing to 3.4 min.", "r²SCAN single point with band energies, 2 runs (24 atoms, bands at 1 k-point): 13 s (12 k-points) and 18 s (24 k-points) on 4 vCPUs (AMD EPYC).", "HSE06 single point with band energies (24 atoms, 18 k-points, bands at 2 k-points): 24 s on 32 vCPUs (AMD EPYC).", "HSE06 single point, 4 runs (4 k-points, cell with vacuum): from 30 s (24 atoms) to 75 s (48 atoms) on 16 vCPUs (AMD EPYC), summing to 4.0 min.", "Together these used 6.6 vCPU-hours.", "These runs were for 4 cuts of its faces together."]}}